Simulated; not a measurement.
{"formula": "Ba0.938Ru0.062O", "space_group": "Fm-3m", "property": "random alloy", "of": {"alloy": "Ba1-xRuxO", "x": 0.062}, "method": {"name": "r²SCAN on a special quasirandom cell of 64 atoms, at 0 K and without the entropy of mixing; the gap is HSE06's without spin–orbit coupling, from that cell's highest filled level to its lowest empty one", "program": "The DFT code, and icet 4.0 for the arrangement", "known_error": "In our one test on a magnet of a 4d or 5d metal HSE06's gap was about 2 eV wider than the measured one, and in 44 magnetic insulators of 3d metals it missed by 0.7 eV on average."}, "notes": ["The gap is that of one small arrangement, whose outermost levels may lie on a few atoms, so it can differ in a larger cell.", "In our tests two codes' mixing energies differed by up to 1.3 meV per atom, which here would be 0.04 eV in the interaction parameter.", "The cell's spins were started in the antiferromagnetic order that was found for RuO. No other start was tried, so a lower state may exist, and a real alloy's spins may be disordered. The mixing energy is taken from each end member's own lowest state, which for BaO has no moments.", "Without a U, r²SCAN's gap in a compound with moments on an open d shell can be several times too narrow, or missing.", "HSE06 can hold up the moments of an open d shell, and open a false gap in a compound that is really a metal, or make a real gap far too wide.", "r²SCAN can choose the wrong magnetic order for an end member, or give one to a crystal that really has none.", "Spin–orbit coupling is left out, though it is strong on Ru, and can change or remove the moments, and with them the order and any gap.", "The cell holds only 2 Ru atoms, so it is a rough stand-in for a random alloy.", "The distances are means over each shared site's 6 nearest atoms.", "The formation energy is relative to bcc Ba, hcp Ru and O₂ molecules."], "caution": "Some of these results are doubtful; see the notes after them.", "values": {"band_gap_eV": 1.69, "mixing_energy_meV_per_atom": 29.2, "interaction_parameter_eV_per_shared_site": 0.998, "formation_energy_eV_per_atom": -2.561, "net_spin_moment_μB_per_atom": 0.06, "mean_sizes_of_spin_moments_in_atomic_spheres_μB": {"Ru": 1.11}, "density_g_per_cm3": 6.04, "volume_Å3_per_atom": 20.76, "volume_above_vegards_law_percent": 1.3, "mean_nearest_neighbour_distances_Å": {"Ba–O": 2.77, "Ru–O": 2.57}}, "structure": {"cell": {"a": 5.497}, "sites": [[{"Ba": 0.938, "Ru": 0.062}, "4a", 0, 0, 0], ["O", "4b", 0.5, 0.5, 0.5]], "relaxed_in": "r²SCAN", "starting_structure": "one between the relaxed BaO and RuO, both begun in the structure of BaO, which is a measured one from the Crystallography Open Database"}, "ground_state": {"method": "r²SCAN", "program": "dft", "energy_above_hull_meV_per_atom": 105}, "notes_on_the_results": {"notes": ["RuO relaxes far from this structure, into space group R-3m, and the mixing energy and Vegard's law are taken from that form.", "By a learned potential, RuO would distort in this structure and gain 309 meV per atom. Its energy and volume leave that out, while the alloy's cell was free to distort, so the mixing energy may be too low, and the departure from Vegard's law may be the distortion's.", "Among measured and predicted phases the hull is of BaO (Fm-3m), Ba2RuO4 (I4/mmm) and Ru, and lies 76 meV per atom below those end members.", "One atom has most of the cell's spin, so the net moment is an isolated impurity's, and tells of no order.", "The structure is the supercell's average, in BaO's symmetry, and the atoms lie up to 0.79 Å from its sites. A learned potential took the relaxation's first steps, and DFT finished it."]}, "run_times": {"this_property": ["The learned potential PET-MAD, first guess at the structure, which DFT may not use, 2 runs (2 atoms): 8 to 9 s each on 4 vCPUs.", "r²SCAN single point, 2 runs (2 atoms): 4 s (6×6×6 k-mesh, spin-polarised) and 4 s (1,024 k-points) on 4 vCPUs (Intel Xeon).", "r²SCAN relaxation (2 atoms, 6×6×6 k-mesh, 4 steps): 5 s on 4 vCPUs (Intel Xeon).", "r²SCAN single point with band energies, 3 runs (2 atoms, 6×6×6 k-mesh): from 4 s (bands at 17 k-points) to 5 s (bands at 68 k-points) on 4 vCPUs (Intel Xeon), summing to 13 s.", "r²SCAN single point, 20 runs: from 4 s (2 atoms, 9×9×9 k-mesh, light settings) to 12 s (8 atoms, 256 k-points, spin-polarised, light settings) on 4 vCPUs (Intel Xeon), summing to 2.5 min.", "r²SCAN single point, 2 runs (8 atoms, 1,323 k-points, spin-polarised): 6 to 15 s each on 16 vCPUs (Intel Xeon).", "r²SCAN single point (64 atoms, 144 k-points, spin-polarised): 14 min on 32 vCPUs (Intel Xeon).", "r²SCAN relaxation, 6 runs (2 atoms): from 11 s (16×16×16 k-mesh, spin-polarised, 6 steps) to 35 s (16×16×16 k-mesh, spin-polarised, 16 steps) on 4 vCPUs (Intel Xeon), summing to 1.8 min.", "r²SCAN relaxation, 7 runs (spin-polarised): from 4 s (8 atoms, 484 k-points, 6 steps) to 21 min (64 atoms, 40 k-points, 6 steps) on 16 vCPUs, summing to 22 min.", "r²SCAN single point with band energies (8 atoms, 1,323 k-points, bands at 266 k-points, spin-polarised): 17 s on 16 vCPUs (Intel Xeon).", "r²SCAN single point with band energies, 3 runs (64 atoms, 144 k-points, spin-polarised): from 16 min (bands at 30 k-points) to 23 min (bands at 86 k-points) on 32 vCPUs (Intel Xeon), summing to 58 min.", "The learned potential PET-OMat, relaxations of the shaken end members, with the choice of their supercell (64 atoms): 51 s on 4 vCPUs (Intel Xeon).", "icet and the learned potential PET-OMat, search for a special quasirandom structure, and its relaxation to start DFT from (64 atoms): 33 s on 4 vCPUs (Intel Xeon).", "r²SCAN relaxation, unconverged, 2 runs (64 atoms, 40 k-points, spin-polarised, 7 steps): 33 to 39 min each on 16 vCPUs (Intel Xeon).", "HSE06 single point with band energies (64 atoms, 6 k-points, bands at 3 k-points, spin-polarised): 6.9 min on 32 vCPUs (Intel Xeon).", "Together these used 68 vCPU-hours.", "Its runs, timed or not, include those on its pure end members."]}}